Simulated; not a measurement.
{"formula": "MnGa", "space_group": "P4/mmm", "property": "magnetic ground state among collinear orders", "method": {"name": "r²SCAN", "program": "dft", "known_error": "On metals of V to Ni other than oxides and halides in our tests, it told rightly whether a magnet has a net moment or is an antiferromagnet in 82 of 96, made strong magnets' net moments 14% too large on average, and gave moments to 13 of 22 that have no magnetic order."}, "notes": ["The moments are spins alone, and a site's is that within a sphere whose radius is about 0.4 of its atom's shortest bond.", "r²SCAN can give a metal moments that are too large, or that the real one lacks, and can choose the wrong order.", "r²SCAN's large moments on Mn made several metals' volumes over 5% too large in our tests."], "caution": "Some of these results are doubtful; see the notes after them.", "values": {"magnetic_order": "antiferromagnetic", "kind_of_order_is_decided_in_this_method": true, "net_moment_μB_per_formula_unit": 0.0, "site_moments_μB": {"Mn": [3.44, -3.44]}, "list_of_orders": [{"order": "the ground state's order (spins opposed in none of the Mn–Mn pairs at 2.68 Å, all at 3.76 Å and none at 3.79 Å)", "energy_meV_per_magnetic_atom": -25}, {"order": "spins opposed in none of the Mn–Mn pairs at 2.68 Å, half at 3.76 Å and none at 3.79 Å", "energy_meV_per_magnetic_atom": -6.4}, {"order": "parallel spins", "energy_meV_per_magnetic_atom": 0}, {"order": "spins opposed in all of the Mn–Mn pairs at 2.68 Å, none at 3.76 Å and none at 3.79 Å", "energy_meV_per_magnetic_atom": 14.9}]}, "structure": {"cell": {"a": 2.78, "c": 3.654}, "sites": [["Mn", "1a", 0, 0, 0], ["Ga", "1d", 0.5, 0.5, 0.5]], "relaxed_in": "r²SCAN", "starting_structure": "a calculated one from the Materials Project"}, "measured": ["The measured magnetic order is ferromagnetic (quoted by Kota and Sakuma, arXiv:1307.5961, 2013).", "A real order can be non-collinear, or repeat over a longer distance than any of the few arrangements that are calculated."], "ground_state": {"method": "r²SCAN", "program": "dft", "energy_above_hull_meV_per_atom": 0}, "notes_on_the_results": {"notes": ["By their coarse meshes of k-points, the list's energies can be several meV off.", "Spins are parallel out to 2.78 Å, and opposed in all of the Mn–Mn pairs at 3.65 Å and in none at 3.93 Å. The spins form alternating (001) layers, 3.7 Å apart.", "This is the lowest state found from ten collinear starts. The list's distances and energies, per Mn, are from rougher runs with fewer k-points, on the structure relaxed from parallel spins. With the two compared states relaxed and with the full k-points, this state lies 73 meV per Mn below parallel spins. The list leaves out further states, from +54 up.", "This order ends lower than in the list, after a relaxation that strains the crystal by up to 3.6%."]}}